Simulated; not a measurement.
{"formula": "BaPdF5", "space_group": "C2/c", "property": "band gap", "method": {"name": "HSE06, without phonons or spin–orbit coupling", "program": "dft", "known_error": "In our one test on a magnet of a 4d or 5d metal HSE06's gap was about 2 eV wider than the measured one, and in 44 magnetic insulators of 3d metals it missed by 0.7 eV on average."}, "notes": ["Excitations within a partly filled d shell can absorb light far below this gap.", "Coordinates of k are in the reciprocal axes of the conventional cell.", "The remaining notes are on the crystal's structure and ground state.", "r²SCAN can choose the wrong magnetic order, or give one to a crystal that really has none."], "structure": {"cell": {"a": 8.853, "b": 5.747, "c": 8.896, "beta": 114.31}, "sites": [["Ba", "4e", 0, 0.4901, 0.25], ["Pd", "4a", 0, 0, 0], ["F", "4e", 0, 0.9824, 0.25], ["F", "8f", 0.1242, 0.2919, 0.5508], ["F", "8f", 0.1924, 0.194, 0.1148]], "relaxed_in": "r²SCAN", "starting_structure": "a calculated one from the Alexandria database"}, "values": {"band_gap_eV": 2.94, "gap_type": "indirect", "valence_top_at": "zone-boundary point k = (0.5, 0.5, −0.5)", "conduction_bottom_at": "zone-boundary point k = (1, 0, −0.5)", "least_direct_gap_eV": 3.0, "least_direct_gap_at": "zone-boundary point k = (1, 0, −0.5)", "sizes_of_the_largest_moments_within_atomic_spheres_μB": {"Pd": 0.56}}, "ground_state": {"method": "r²SCAN", "program": "dft", "energy_above_hull_meV_per_atom": 15, "band_gap_eV": 1.21, "magnetic_order": "antiferromagnetic"}, "notes_on_the_results": {"notes": ["The remaining notes are on the crystal's structure and ground state.", "Another structure of this formula, one built by analogy with a form of HgPdF₅, in space group P-1, lies 13 meV per atom below the crystal."]}, "run_times": {"this_property": ["HSE06 single point with band energies (14 atoms, 48 k-points, bands at 5 k-points, spin-polarised): 59 s on 16 vCPUs (AMD EPYC)."]}}